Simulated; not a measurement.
{"formula": "Ra2Mg(BO3)2", "space_group": "R-3m", "property": "spin–orbit splittings at the band edges", "method": {"name": "r²SCAN with spin–orbit coupling", "program": "dft", "known_error": "In our tests on 11 semiconductors with no atom heavier than tellurium, r²SCAN's split-off energies were typically 5% under the measured ones (in Carrier and Wei, arXiv:cond-mat/0403409), while its gaps are usually too narrow, and its spin splittings have had only one test against measurement (Sakano et al., arXiv:1205.3005)."}, "notes": ["The bands, and so the gap, were made self-consistent with spin–orbit coupling, with no atom moved.", "The crystal has an inversion, which with time reversal keeps every level twofold, so no band's spins are split.", "The remaining notes are on the crystal's structure and ground state.", "Nearly all the compounds of Ra from which the hull is built are copies of like elements' compounds, so a missing competing phase is likelier than usual.", "The gap in r²SCAN is typically 20 to 30% too narrow, by our tests."], "structure": {"cell": {"a": 5.435, "c": 17.055}, "sites": [["Ra", "6c", 0, 0, 0.2244], ["Mg", "3a", 0, 0, 0], ["B", "6c", 0, 0, 0.4071], ["O", "18h", 0.1476, 0.8524, 0.5937]], "relaxed_in": "r²SCAN", "starting_structure": "a calculated one, made by putting other elements into a structure from the Materials Project or the Crystallography Open Database, with its cell estimated from like compounds, by learned potentials and a fit to DFT's volumes"}, "values": {"r²SCAN_gap_without_the_coupling_eV": 5.12, "r²SCAN_gap_with_the_coupling_eV": 5.13, "valence_top_at": "Γ", "conduction_bottom_at": "Γ", "valence_spin_splitting_meV": 0, "valence_spin_splitting_coefficient_α_eV_Å": 0, "conduction_spin_splitting_meV": 0, "conduction_spin_splitting_coefficient_α_eV_Å": 0}, "ground_state": {"method": "r²SCAN", "program": "dft", "energy_above_hull_meV_per_atom": 0, "magnetic_order": "none"}, "notes_on_the_results": {"notes": ["Without the coupling, neither edge is a threefold level that lies clear of the other bands, so no split-off energy is given."]}, "run_times": {"this_property": ["r²SCAN+SOC single point with band energies (11 atoms, 108 k-points, with a search for the band edges over many further k-points): 48 s on 16 vCPUs (Intel Xeon)."]}}